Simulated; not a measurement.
{"formula": "Mg6In5Ga", "space_group": "C2/m", "property": "relaxed structure and formation energy", "method": {"name": "r²SCAN", "program": "dft", "known_error": "On alloys and other crystals with few anions or none in our tests, it missed measured formation enthalpies by 0.05 eV per atom and volumes by 1.5% on average. Its competing phases and elements may have used any of our builds. Put on one zero, their energies agreed within 0.13 meV per atom in nine of ten, but about one magnetic run in fifty ended in another state."}, "notes": ["A learned potential took the relaxation's first steps, and DFT finished it. No distortion of lower symmetry was looked for, except any that an order of spins or orbitals brings, so the crystal may be unstable against one.", "The hull is built from a list of measured and predicted phases of these elements, in the same method. Most of those were relaxed by a learned potential and then loosely by DFT, which in a few left the potential's cell as it was.", "The states at the Fermi level are averaged over about 0.1 eV.", "A label such as Mg1 counts that element's sites, in the structure's order.", "The formation energy is relative to hcp Mg, tetragonal In and α-Ga."], "values": {"formation_energy_eV_per_atom": -0.102, "energy_above_hull_meV_per_atom": 40, "cohesive_energy_eV_per_atom": 2.19, "band_gap_eV": 0.0, "states_at_fermi_level_per_eV_per_atom": 0.35, "unenhanced_sommerfeld_coefficient_mJ_per_K2_per_mol_of_atoms": 0.84, "density_g_per_cm3": 4.83, "volume_Å3_per_atom": 22.62, "magnetic_order": "none", "dimensions_of_bonding": 3, "is_polar": false, "nearest_neighbours_Å": {"Mg–Ga": 2.99, "Mg–In": 3.02}, "neighbours": {"Mg1": "1 Ga at 2.99 Å, 5 In (2 at 3.03, 2 at 3.07 and 1 at 3.11 Å) and 6 Mg (2 at 3.25, 2 at 3.35 and 2 at 3.37 Å) [cuboctahedron]", "Mg2": "1 Ga at 2.99 Å, 5 In at 3.02 to 3.11 Å and 6 Mg (2 at 3.25, 2 at 3.35 and 2 at 3.37 Å) [cuboctahedron]", "In1": "6 Mg (4 at 3.06 and 2 at 3.11 Å) and 6 In (4 at 3.33 and 2 at 3.34 Å) [cuboctahedron]", "In2": "6 Mg (2 at 3.02, 2 at 3.03 and 2 at 3.11 Å), 4 In (1 at 3.30, 2 at 3.31 and 1 at 3.34 Å) and 2 Ga at 3.31 Å [cuboctahedron]", "In3": "6 Mg (2 at 3.02, 2 at 3.07 and 2 at 3.08 Å), 1 Ga at 3.30 Å and 5 In (2 at 3.31, 2 at 3.33 and 1 at 3.38 Å) [cuboctahedron]", "Ga": "6 Mg at 2.99 Å and 6 In (2 at 3.30 and 4 at 3.31 Å) [cuboctahedron]"}, "lowest_mixture_of_other_formulas": [{"formula": "MgIn", "space_group": "P4/mmm", "share_of_atoms": 0.833, "formation_energy_eV_per_atom": -0.136, "structure_is_from": "the Materials Project"}, {"formula": "MgGa", "space_group": "Cmcm", "share_of_atoms": 0.167, "formation_energy_eV_per_atom": -0.173, "structure_is_by_analogy": true}], "energy_above_that_mixture_meV_per_atom": 40}, "structure": {"cell": {"a": 9.663, "b": 9.98, "c": 5.747, "beta": 101.56}, "sites": [["Mg", "4i", 0.2538, 0, 0.7421], ["Mg", "8j", 0.2458, 0.3372, 0.7477], ["In", "2a", 0, 0, 0], ["In", "4g", 0, 0.3347, 0], ["In", "4h", 0, 0.1694, 0.5], ["Ga", "2d", 0, 0.5, 0.5]], "relaxed_in": "r²SCAN", "before_relaxation": {"source": "a calculated one from the Alexandria database", "space_group": "C2/m", "cell": {"a": 9.74, "b": 9.899, "c": 5.91, "beta": 101.51}, "sites": [["Mg", "4i", 0.2538, 0, 0.7398], ["Mg", "8j", 0.246, 0.3369, 0.7484], ["In", "2a", 0, 0, 0], ["In", "4g", 0, 0.3346, 0], ["In", "4h", 0, 0.1698, 0.5], ["Ga", "2d", 0, 0.5, 0.5]]}}, "notes_on_the_results": {"notes": ["Another structure of this formula, one from Alexandria in space group Cmmm, lies 26 meV per atom below the crystal. That structure has a formation energy of −0.128 eV per atom and 22.0 Å³ per atom, and is listed with 12 atoms in its primitive cell. On its own mesh of k-points, that structure's gap is zero in r²SCAN.", "No moments survive from a start with parallel spins."]}, "run_times": {"relaxation_and_ground_state": ["The learned potential PET-MAD, first guess at the structure, which DFT may not use (12 atoms): 10 s on 4 vCPUs (Intel Xeon).", "r²SCAN single point, 2 runs (12 atoms): 14 s (120 k-points, light settings) and 24 s (36 k-points, spin-polarised) on 4 vCPUs (Intel Xeon).", "r²SCAN single point, 2 runs (12 atoms): 7 s (120 k-points, spin-polarised, light settings) and 13 s (336 k-points) on 16 vCPUs (Intel Xeon).", "r²SCAN relaxation, 2 runs (12 atoms): 22 s (144 k-points, 7 steps) and 36 s (336 k-points, 6 steps) on 16 vCPUs (Intel Xeon).", "r²SCAN single point with band energies (12 atoms, 196 k-points, bands at 266 k-points): 21 s on 16 vCPUs (Intel Xeon).", "Together these used 30 vCPU-minutes."]}}